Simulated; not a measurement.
{"material": "amorphous Ge₁O₁.₄₅N₀.₃₆ on GaN", "family": "amorphous insulators on GaN and silicon carbide", "design": {"channel": "GaN", "host": "Ge", "guest": null, "share": 0.5, "nitrogen": 0.2}, "what": "one cell of amorphous Ge₁O₁.₄₅N₀.₃₆", "formula": "Ge42N16O60", "method": "Quenched from the melt with the learned potential PET-MAD, which also gave the vibrations, and relaxed with its cell in r²SCAN (our DFT code). The gap with vibrations is from one snapshot, so its difference from the gap at rest is noisy. A gap is at Γ. It passes over one filled level for every 20 anions, and up to as many empty ones that are spread over fewer than ten atoms. The optical permittivity is from r²SCAN in VASP.", "check_against_measurements": {"summary": "Barriers for holes were compared with 18 photoemission values from three groups, mostly of simple oxides on GaN. A change of insulator within one group's values was 0.63 eV off, against 1.03 eV for predicting no change, but among the metal oxides alone it was hardly better than predicting no change. Barriers for electrons failed the same check (1.6 eV off, no better than no change), and oxynitrides, the interface's own dipole and the other properties are unchecked.", "properties": {"barrier for holes": {"bar": "missed, with an error in a change of 0.63 eV, where 0.5 was allowed and predicting no change gives 1.03", "least_change_taken_as_resolved": "0.65 eV"}}, "failed": {"barrier for electrons": "an error in a change of 1.63 eV, against a bar of 0.50 and 1.60 for predicting no change"}}, "known_limit": "Against 12 measured cases on GaN and SiC, ten of this method's conduction edges were within about 0.8 eV, as often high as low. MgO's was about 3 eV too low, and that of an oxide of Al and Ti 1.5 eV too high. So a change in the barrier for electrons between insulators was no better than predicting none.", "caveats": ["By our own rule, a cell is partly crystallised if its cations' strongest Bragg peak is over half a perfect crystal's. Glassy ones have 0.15 to 0.4 of it, and some lie between.", "The hybrid's gaps of these glasses can miss those of real films by about 2 eV either way. Silica's is 9.9 eV against a measured 8.9 (Afanas'ev and Stesmans, 2000), and MgO's barriers on GaN are 2.3 eV for holes and 0.1 for electrons, against a measured 1.2 and 2.8 (Supardan and colleagues, 2019)."], "quench_ps": 15.0, "partly_crystallised": false, "density_g_cm3": 3.801, "optical_permittivity_zz": 2.972, "gap_ev": {"r2scan": 2.632, "hse06": 3.617, "dielectric_dependent_pbe0": 5.159, "dielectric_dependent_pbe0_with_vibrations": 4.875}, "cations": {"Ge": {"anions_around": 4.048, "median_bond_angstrom": 1.769}}, "largest_force_left_ev_angstrom": 0.052, "structure_from_learned_potential": {"lattice_angstrom": [[12.333, 0.0, 0.0], [0.0, 12.333, 0.0], [0.0, 0.0, 12.333]], "sites_fractional": [["O", 0.6553, 0.4369, 0.1711], ["Ge", 0.8623, 0.092, 0.9839], ["Ge", 0.9062, 0.9416, 0.748], ["Ge", 0.4991, 0.6315, 0.9541], ["O", 0.6604, 0.7152, 0.6974], ["O", 0.8455, 0.2259, 0.9417], ["O", 0.9526, 0.2623, 0.7341], ["O", 0.5266, 0.1231, 0.6156], ["O", 0.2665, 0.2482, 0.6947], ["Ge", 0.0876, 0.6299, 0.0148], ["N", 0.1162, 0.4267, 0.5205], ["Ge", 0.6722, 0.0641, 0.8214], ["O", 0.8853, 0.4387, 0.8628], ["N", 0.4371, 0.3543, 0.1902], ["Ge", 0.5805, 0.2473, 0.6685], ["Ge", 0.2267, 0.3663, 0.6127], ["O", 0.7516, 0.713, 0.4244], ["Ge", 0.16, 0.5531, 0.7726], ["N", 0.8455, 0.5738, 0.2521], ["Ge", 0.3925, 0.3688, 0.3899], ["N", 0.2677, 0.4182, 0.3177], ["N", 0.7064, 0.9236, 0.2942], ["N", 0.1432, 0.5284, 0.919], ["O", 0.3272, 0.767, 0.1673], ["O", 0.9377, 0.9485, 0.2252], ["N", 0.9397, 0.0997, 0.4124], ["Ge", 0.7246, 0.5607, 0.1632], ["O", 0.294, 0.5939, 0.7434], ["Ge", 0.1019, 0.7816, 0.6989], ["N", 0.6387, 0.8933, 0.5322], ["O", 0.4188, 0.1556, 0.8613], ["O", 0.4954, 0.5806, 0.6031], ["Ge", 0.1795, 0.3873, 0.9506], ["O", 0.6214, 0.9533, 0.751], ["O", 0.423, 0.2286, 0.3754], ["O", 0.3067, 0.9174, 0.984], ["O", 0.0779, 0.5989, 0.154], ["O", 0.1346, 0.2475, 0.362], ["Ge", 0.8797, 0.5235, 0.9769], ["Ge", 0.3303, 0.7207, 0.7978], ["O", 0.9365, 0.4434, 0.0823], ["O", 0.2165, 0.8021, 0.7814], ["Ge", 0.9914, 0.9604, 0.3567], ["Ge", 0.5373, 0.4008, 0.0977], ["Ge", 0.3278, 0.8724, 0.2654], ["O", 0.1053, 0.1868, 0.5728], ["Ge", 0.0794, 0.1434, 0.4366], ["Ge", 0.0334, 0.1528, 0.6907], ["Ge", 0.2911, 0.7836, 0.0313], ["O", 0.8158, 0.0173, 0.8573], ["O", 0.2655, 0.8276, 0.3831], ["O", 0.1225, 0.8455, 0.5741], ["O", 0.1541, 0.6479, 0.4577], ["Ge", 0.5662, 0.9661, 0.2537], ["O", 0.999, 0.059, 0.99], ["N", 0.6114, 0.3591, 0.581], ["Ge", 0.4879, 0.4454, 0.5645], ["Ge", 0.5547, 0.1875, 0.3299], ["O", 0.7356, 0.104, 0.5545], ["O", 0.5589, 0.2944, 0.0016], ["O", 0.5599, 0.8943, 0.1258], ["O", 0.0126, 0.8577, 0.7845], ["Ge", 0.5034, 0.1656, 0.9778], ["Ge", 0.6446, 0.3812, 0.4295], ["O", 0.8171, 0.854, 0.6885], ["Ge", 0.9724, 0.5144, 0.2023], ["Ge", 0.0662, 0.5698, 0.5394], ["N", 0.6725, 0.2655, 0.3503], ["O", 0.3089, 0.3495, 0.9042], ["O", 0.1259, 0.0176, 0.3843], ["O", 0.4441, 0.7642, 0.7259], ["O", 0.4797, 0.3246, 0.7399], ["O", 0.9373, 0.5944, 0.4851], ["Ge", 0.6434, 0.7842, 0.0966], ["O", 0.779, 0.8322, 0.0899], ["Ge", 0.3618, 0.2692, 0.7975], ["Ge", 0.8045, 0.9394, 0.1815], ["N", 0.94, 0.0452, 0.6516], ["O", 0.4565, 0.8985, 0.3156], ["O", 0.1086, 0.0963, 0.7978], ["O", 0.1946, 0.3932, 0.0937], ["O", 0.421, 0.1071, 0.0754], ["Ge", 0.1021, 0.1412, 0.934], ["O", 0.0301, 0.8221, 0.3682], ["Ge", 0.3036, 0.031, 0.0678], ["Ge", 0.1448, 0.7886, 0.4429], ["O", 0.7907, 0.0571, 0.0978], ["Ge", 0.8621, 0.0516, 0.5247], ["N", 0.35, 0.3931, 0.5384], ["Ge", 0.9392, 0.3079, 0.8685], ["O", 0.2128, 0.1274, 0.0168], ["O", 0.1527, 0.7542, 0.0104], ["N", 0.072, 0.6332, 0.6816], ["O", 0.7466, 0.4812, 0.4445], ["Ge", 0.5349, 0.6539, 0.7131], ["O", 0.7537, 0.5658, 0.0215], ["O", 0.6412, 0.6737, 0.1882], ["Ge", 0.8226, 0.59, 0.401], ["O", 0.8598, 0.9162, 0.4648], ["O", 0.1604, 0.4189, 0.731], ["O", 0.6134, 0.0769, 0.948], ["N", 0.5121, 0.4535, 0.4139], ["Ge", 0.3032, 0.3912, 0.1807], ["O", 0.5568, 0.0578, 0.4037], ["N", 0.0719, 0.2863, 0.9317], ["Ge", 0.1352, 0.3896, 0.3778], ["O", 0.5325, 0.5734, 0.8289], ["O", 0.5662, 0.1031, 0.2128], ["Ge", 0.7343, 0.8524, 0.4214], ["O", 0.4875, 0.5236, 0.0425], ["O", 0.5969, 0.7332, 0.9734], ["O", 0.0223, 0.4358, 0.3064], ["Ge", 0.6075, 0.0408, 0.5325], ["O", 0.6769, 0.1921, 0.762], ["O", 0.9552, 0.6433, 0.9618], ["Ge", 0.6774, 0.8504, 0.668], ["O", 0.2711, 0.9865, 0.1989], ["N", 0.3665, 0.6984, 0.9395]]}, "structure_after_r2scan": {"lattice_angstrom": [[12.488, 0.209, 0.048], [0.209, 12.039, -0.109], [0.048, -0.109, 12.311]], "sites_fractional": [["O", 0.6581, 0.4347, 0.1698], ["Ge", 0.8627, 0.0951, 0.9821], ["Ge", 0.9006, 0.9418, 0.7468], ["Ge", 0.4978, 0.6314, 0.9508], ["O", 0.6585, 0.7134, 0.6977], ["O", 0.8471, 0.2316, 0.9391], ["O", 0.9576, 0.2635, 0.7312], ["O", 0.5272, 0.1291, 0.6173], ["O", 0.2753, 0.2413, 0.6855], ["Ge", 0.0872, 0.6353, 0.0199], ["N", 0.1198, 0.4204, 0.5218], ["Ge", 0.6691, 0.0661, 0.8239], ["O", 0.8911, 0.447, 0.8606], ["N", 0.4378, 0.3673, 0.1958], ["Ge", 0.58, 0.255, 0.672], ["Ge", 0.2341, 0.3659, 0.6107], ["O", 0.7534, 0.7098, 0.429], ["Ge", 0.1627, 0.5542, 0.7751], ["N", 0.8464, 0.5685, 0.2546], ["Ge", 0.3961, 0.3768, 0.3834], ["N", 0.2657, 0.4174, 0.3167], ["N", 0.7036, 0.9179, 0.2893], ["N", 0.1428, 0.5302, 0.921], ["O", 0.3264, 0.7634, 0.172], ["O", 0.9313, 0.9376, 0.222], ["N", 0.9397, 0.1003, 0.4111], ["Ge", 0.7273, 0.5587, 0.166], ["O", 0.2941, 0.5944, 0.7448], ["Ge", 0.1007, 0.7847, 0.6988], ["N", 0.6414, 0.8941, 0.5308], ["O", 0.4248, 0.1489, 0.8572], ["O", 0.4882, 0.5925, 0.6001], ["Ge", 0.177, 0.3842, 0.9503], ["O", 0.6224, 0.9539, 0.7507], ["O", 0.4252, 0.2318, 0.3719], ["O", 0.3105, 0.9181, 0.9902], ["O", 0.0764, 0.6025, 0.1586], ["O", 0.138, 0.2397, 0.3592], ["Ge", 0.885, 0.5308, 0.9781], ["Ge", 0.3272, 0.7246, 0.7996], ["O", 0.9445, 0.4448, 0.0787], ["O", 0.2119, 0.8074, 0.7829], ["Ge", 0.9861, 0.9536, 0.3524], ["Ge", 0.5387, 0.4039, 0.1014], ["Ge", 0.3299, 0.8709, 0.2722], ["O", 0.1082, 0.1736, 0.5696], ["Ge", 0.0791, 0.1371, 0.4322], ["Ge", 0.0359, 0.1462, 0.6875], ["Ge", 0.2906, 0.7833, 0.0369], ["O", 0.8124, 0.0176, 0.8572], ["O", 0.2668, 0.8242, 0.3882], ["O", 0.1182, 0.8485, 0.5738], ["O", 0.1541, 0.6425, 0.4595], ["Ge", 0.5623, 0.9627, 0.2562], ["O", 0.997, 0.0542, 0.9802], ["N", 0.6092, 0.3661, 0.5839], ["Ge", 0.4851, 0.4533, 0.5617], ["Ge", 0.5565, 0.1889, 0.3281], ["O", 0.7337, 0.1066, 0.5542], ["O", 0.5548, 0.2957, 0.0021], ["O", 0.5522, 0.8925, 0.1261], ["O", 0.0081, 0.8587, 0.7868], ["Ge", 0.4994, 0.1659, 0.9788], ["Ge", 0.6458, 0.3801, 0.4313], ["O", 0.8182, 0.8495, 0.6844], ["Ge", 0.9757, 0.5133, 0.2025], ["Ge", 0.0674, 0.5669, 0.5422], ["N", 0.6743, 0.2603, 0.351], ["O", 0.3051, 0.3402, 0.9047], ["O", 0.1204, 0.0074, 0.3735], ["O", 0.4407, 0.7719, 0.7336], ["O", 0.4754, 0.3296, 0.7444], ["O", 0.9385, 0.5895, 0.4888], ["Ge", 0.641, 0.7831, 0.0924], ["O", 0.7721, 0.8342, 0.0799], ["Ge", 0.3626, 0.2635, 0.7938], ["Ge", 0.8, 0.9388, 0.177], ["N", 0.9362, 0.0446, 0.6508], ["O", 0.4576, 0.8931, 0.3208], ["O", 0.1143, 0.0909, 0.7935], ["O", 0.1945, 0.3904, 0.0941], ["O", 0.4109, 0.1225, 0.0771], ["Ge", 0.1019, 0.1355, 0.9313], ["O", 0.0308, 0.8129, 0.366], ["Ge", 0.3038, 0.0351, 0.0746], ["Ge", 0.1449, 0.7865, 0.4427], ["O", 0.7933, 0.0626, 0.0976], ["Ge", 0.8615, 0.055, 0.5229], ["N", 0.3516, 0.4012, 0.5351], ["Ge", 0.9416, 0.3107, 0.8661], ["O", 0.2038, 0.1241, 0.0231], ["O", 0.1533, 0.7594, 0.0175], ["N", 0.0749, 0.6339, 0.6828], ["O", 0.7499, 0.4758, 0.4476], ["Ge", 0.533, 0.6588, 0.7132], ["O", 0.758, 0.5682, 0.0251], ["O", 0.6429, 0.6763, 0.1893], ["Ge", 0.826, 0.5831, 0.4044], ["O", 0.8585, 0.9165, 0.458], ["O", 0.1681, 0.4166, 0.7322], ["O", 0.6115, 0.0744, 0.952], ["N", 0.5143, 0.4584, 0.413], ["Ge", 0.3025, 0.3921, 0.1788], ["O", 0.5575, 0.0571, 0.4027], ["N", 0.0713, 0.285, 0.9302], ["Ge", 0.1378, 0.3849, 0.3774], ["O", 0.5317, 0.5712, 0.8242], ["O", 0.5624, 0.1007, 0.2105], ["Ge", 0.7351, 0.852, 0.4181], ["O", 0.4895, 0.5282, 0.0446], ["O", 0.5951, 0.7313, 0.9691], ["O", 0.0251, 0.433, 0.3067], ["Ge", 0.6079, 0.0444, 0.5318], ["O", 0.6742, 0.1966, 0.7665], ["O", 0.9558, 0.6537, 0.969], ["Ge", 0.6802, 0.8489, 0.6649], ["O", 0.2794, 0.9922, 0.2074], ["N", 0.3637, 0.6963, 0.9401]]}, "run_times": ["r²SCAN and HSE06 on the channel's crystal in our DFT code (4 atoms): 11 s on 16 vCPUs (Intel Xeon).", "melt, quench and vibrations of the glass with PET-MAD, 6 runs (118 atoms): 2,355 to 3,164 s each on 4 vCPUs (AMD EPYC, Intel Xeon).", "r²SCAN relaxation of the glass in our DFT code, 6 runs (118 atoms): 177 to 550 s each on 16 vCPUs (AMD EPYC, Intel Xeon).", "levels of the glass in our DFT code, once with HSE06 and twice with dielectric-dependent PBE0, 6 runs (118 atoms): 454 to 1,623 s each on 16 vCPUs (AMD EPYC, Intel Xeon).", "melt and quench of the insulator on the channel with PET-MAD, 10 runs (300 atoms): 573 to 1,973 s each on 16 vCPUs (AMD EPYC, Intel Xeon).", "r²SCAN relaxation of the stack in our DFT code, 10 runs (390 atoms): 451 to 2,076 s each on 16 vCPUs (AMD EPYC, Intel Xeon)."]}